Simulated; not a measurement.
{"what": "the O 1s XPS line, atom by atom", "series": ["the O 1s line in this stack, by the atom's bonds and depth, with typical atoms of the commonest and the most unlike bondings", "the core lines of SiO₂ on Si(001) (model 3) and of stacks of the same bonding, by the stack's biaxial strain"], "stack": "SiO₂ on squeezed Si(001)", "model": "The clean cell has 208 atoms and is 10.7 × 10.7 Å in the plane. It repeats 18 Å of Si and 12 Å of amorphous SiO₂, with no vacuum. In the plane the Si is squeezed by 1.5% from r²SCAN's lattice constant (a = 5.444 Å), and the oxide with it. The film is one small, fully bonded network of about 2.2 g/cm³, which stands in for the glass. The channel's atoms with one, two and three bonds to O number 2, 5 and 2 at interface 1, and 2, 5 and 0 at interface 2. The cell has the bonds of a model of SiO₂ on Si(001). That is one of 48 networks that were annealed by switching bonds under a model of springs, with six H atoms on chosen sorts of site. The learned potential PET-MAD relaxed the lowest, and r²SCAN chose among eight for a low energy, a clean gap, a small field in the channel and a usual density. The cell was aged until 47 anneals and pushes with PET-MAD proposed nothing that r²SCAN put 0.01 eV lower. r²SCAN then relaxed its atoms and its period. A real interface has many local structures, and this is only one. The disorder of so small a cell leaves a built-in field of about 0.5 V/nm in the film, in HSE06, which shifts its levels with depth.", "method": "XPS binding energies by ΔSCF in VASP 6.6.1, with plane waves to 420 eV and PAW potentials, in the screened hybrid HSE06, the meta-GGA r²SCAN and the GGA PBEsol, each self-consistent. A binding energy is the total energy with one core electron taken from one atom, less the ground state's, with the atoms held. The valence electrons relax about the hole. The hole is spherical and has no spin, and the other core electrons are frozen, so there are no multiplets, spin–orbit splittings, satellites or widths. The structures were relaxed beforehand in our DFT code's HSE06. The runs have the one k-point (¼, ¼, ¼). The electron leaves the cell, and the hole's periodic images are removed by this study's own solution of Komsa and Pasquarello's model, with the layers' calculated optical permittivities. That leaves a lone hole at its nearest interface, with the thick layer on each side going on for ever, and with any layer of under 8.5 Å between them as it is. No layer has free carriers. The PAW files are H, O and Si_GW. VASP's warning from BRMIX comes once, as a charged cell's run starts from neutral atoms' densities, and is harmless there. Where mixing didn't settle, a run went on by direct minimisation, and any error from FEXCP is that first try's.", "known_errors": "Against measurements, this study's HSE06 values (r²SCAN's at metals) were off on average by 0.32 eV (28.4%) in 55 shifts of atoms at interfaces or defects (with the right sign in 50 of the 51 of 0.3 eV or more), 0.33 eV (12.1%) in 16 shifts between layers (with the right sign in 16 of the 16 of 0.3 eV or more) and 0.42 eV (42% of a typical shift of 1 eV) in 38 lines counted from another element's or from a metal's Fermi level. Our marks are 25% with nine right signs in ten for each of the first two groups, and 0.5 eV for the third. By those, the first misses. Without GeO₂'s values, whose miss led us to change Ge's PAW file, the first group was 0.29 eV (26.6%) off, and the first misses. 49 more measured values have no calculated one. A measured peak's assignment to a bonding is itself often inferred, and some were measured on another shell, as Ga's and Ge's 3d. Of the shifts in the first two groups, O's 12 were 0.50 eV (32.1%) off. As a test of the frozen core, HSE06's shifts between gas molecules were set against all-electron ΔSCF in PySCF: O 1s was, on average over 15 shifts, 0.02 eV (1%) off. In r²SCAN, a cell of twice the area moved six shifts in three clean stacks by up to 0.04 eV (4% of a shift of 1 eV), and a 4 × 4 mesh of k-points by up to 0.01. A shift between two layers includes this model's interface dipole. Its error can only be judged from the band offsets, which have the functional's own error too.", "conventions": "A shift is positive where the binding energy is higher, and counts from a layer's mean line in the clean stack: O 1s from that of the amorphous SiO₂. A mean line is that of the layer's regular inner atoms, with their mean initial state and the mean screening of up to three of them. A shift's initial-state part is that of the core's Kohn–Sham level in the ground state, and its final-state part is the rest, which comes from how the hole is screened. Each binding energy is calculated as a difference from the same line in a gas, and put on an absolute scale by the measured O 1s at 539.9 eV in H₂O (as given in Huang, J. Chem. Theory Comput., 20, 7990, 2024). A shift uses no measured value. The valence edge of Si is its bulk's, at the layer's middle in the clean stack, in each functional's own bands, and a crystal's includes spin–orbit coupling. Its distance from this cell's last filled level is our DFT code's, with r²SCAN's for PBEsol. A measurement from the Fermi level is higher by that level's height over the edge. An IAO charge is an atom's charge in our DFT code's intrinsic atomic orbitals, in HSE06, without the hole. Atoms keep their numbers in the clean stack. A depth counts from the plane that divides two layers, which an interface's own atoms can lie on either side of. Both interfaces are squeezed Si(001) under SiO₂.", "mean_lines": [{"line": "O 1s", "layer": "amorphous SiO₂", "inner_atoms": 28, "of_which_a_hole_counts_in_the_mean": 3, "shift_eV": "the zero", "O 1s binding energy from the valence edge of Si, eV": {"HSE06": 532.43, "r²SCAN": 532.74, "PBEsol": 532.91}, "standard_deviation_of_their_initial_state_shifts_in_PBEsol_eV": 0.15, "slope_of_the_layer's_initial_state_shifts_along_z_in_PBEsol_eV_per_nm": 0.63, "part of the line that is screening by the other layers, in the continuum model, eV": -0.21}], "atoms_with_a_hole": [{"atom": "O208", "place": "0.4 Å into the Si from interface 1", "bonds_angstrom": {"Si99": 1.631, "Si98": 1.64}, "bond_angles_degrees": [141], "iao_charge": -0.88, "O 1s shift, eV": {"HSE06": -1.47, "r²SCAN": -1.46, "PBEsol": -1.44}, "parts_of_PBEsol's_shift_eV": {"initial_state": -0.02, "final_state": -1.42}}, {"atom": "O114", "place": "5.4 Å into the amorphous SiO₂ from interface 1", "bonds_angstrom": {"H115": 0.96, "Si124": 1.612}, "bond_angles_degrees": [120], "iao_charge": -0.86, "O 1s shift, eV": {"HSE06": -0.13, "r²SCAN": -0.13, "PBEsol": -0.19}, "parts_of_PBEsol's_shift_eV": {"initial_state": -0.51, "final_state": 0.32}}, {"atom": "O153", "place": "5.6 Å into the amorphous SiO₂ from interface 1", "bonds_angstrom": {"Si118": 1.617, "Si137": 1.62}, "bond_angles_degrees": [158], "iao_charge": -0.92, "O 1s shift, eV": {"HSE06": 0.01, "r²SCAN": 0.02, "PBEsol": 0.0}, "parts_of_PBEsol's_shift_eV": {"initial_state": 0.1, "final_state": -0.1}}, {"atom": "O147", "place": "5.8 Å into the amorphous SiO₂ from interface 1", "bonds_angstrom": {"Si126": 1.607, "Si121": 1.611}, "bond_angles_degrees": [142], "iao_charge": -0.93, "O 1s shift, eV": {"HSE06": -0.05, "r²SCAN": -0.04, "PBEsol": -0.05}, "parts_of_PBEsol's_shift_eV": {"initial_state": -0.05, "final_state": 0.0}}, {"atom": "O176", "place": "5.8 Å into the amorphous SiO₂ from interface 2", "bonds_angstrom": {"Si118": 1.592, "Si121": 1.593}, "bond_angles_degrees": [167], "iao_charge": -0.94, "O 1s shift, eV": {"HSE06": -0.1, "r²SCAN": -0.08, "PBEsol": -0.08}, "parts_of_PBEsol's_shift_eV": {"initial_state": -0.17, "final_state": 0.09}}, {"atom": "O178", "place": "2.7 Å into the amorphous SiO₂ from interface 2", "bonds_angstrom": {"Si133": 1.61, "Si142": 1.61}, "bond_angles_degrees": [134], "iao_charge": -0.93, "O 1s shift, eV": {"HSE06": -0.04, "r²SCAN": -0.06, "PBEsol": -0.06}, "parts_of_PBEsol's_shift_eV": {"initial_state": 0.19, "final_state": -0.25}}], "agreement_of_the_functionals_on_those_shifts": {"margin": 0.1, "all methods": {"on_each_atom's_sign": {"agree": 2, "disagree": 0, "too_close_to_tell": 4}, "on_each_pair's_order": {"agree": 6, "disagree": 0, "too_close_to_tell": 9}}, "r²SCAN against HSE06": {"on_each_atom's_sign": {"agree": 2, "disagree": 0, "too_close_to_tell": 4}, "on_each_pair's_order": {"agree": 6, "disagree": 0, "too_close_to_tell": 9}, "mean_difference": 0.005, "mean_absolute_difference_as_percent_of_the_mean_size": 3.9, "mean_absolute_difference_in_changes_between_atoms_as_percent_of_their_mean_size": 3.0}, "PBEsol against HSE06": {"on_each_atom's_sign": {"agree": 2, "disagree": 0, "too_close_to_tell": 4}, "on_each_pair's_order": {"agree": 6, "disagree": 0, "too_close_to_tell": 9}, "mean_difference": -0.00667, "mean_absolute_difference_as_percent_of_the_mean_size": 7.8, "mean_absolute_difference_in_changes_between_atoms_as_percent_of_their_mean_size": 7.5}}, "PBEsol's initial-state shifts of all the O atoms, with no hole": [{"layer": "amorphous SiO₂", "bonded_to": "one H and one Si", "atoms": 1, "mean_eV": -0.51}, {"layer": "amorphous SiO₂", "bonded_to": "two Si", "atoms": 68, "mean_eV": 0.05, "range_eV": [-0.26, 0.37]}], "median minutes for one hole on 32 CPUs, with each functional starting from the last one's orbitals": {"PBEsol": 1.7, "r²SCAN": 2.7, "HSE06": 8.7}, "run_times": ["single points of the ground state in VASP, in PBEsol, then r²SCAN, then HSE06 (208 atoms): 1,296 s on 32 vCPUs (AMD EPYC).", "single points with a core hole in VASP, in PBEsol, then r²SCAN, then HSE06, 6 runs (208 atoms): 728 to 892 s each on 32 vCPUs (AMD EPYC, Intel Xeon)."]}